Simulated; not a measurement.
{"formula": "RuIrBi6", "space_group": "C2/m", "property": "plasma frequency and Fermi velocity", "method": {"name": "r²SCAN+rVV10", "program": "The DFT code and BoltzTraP2 26.3.1", "known_error": "In our tests on 28 metals, its plasma frequencies missed the measured ones by 13% in the median and were mostly too high, most of all in the magnets Fe and FeSn, at 1.7 and 2.6 times the measured."}, "notes": ["BoltzTraP2 interpolated the bands from 2796 irreducible k-points. The sums over the Fermi surface are at 300 K, without spin–orbit coupling. The plasma frequency is Drude's, unscreened. All electrons are taken to have one mean free path λ, which isn't calculated. Correlations that make electrons heavier are left out."], "caution": "The crystal's structure or ground state is in some doubt; see the notes after the results.", "structure": {"cell": {"a": 13.631, "b": 9.671, "c": 9.663, "beta": 134.78}, "sites": [["Ru", "4e", 0.25, 0.25, 0], ["Ir", "4f", 0.25, 0.25, 0.5], ["Bi", "4i", 0.16, 0, 0.5035], ["Bi", "4i", 0.17, 0, 0.8294], ["Bi", "8j", 0.0016, 0.3423, 0.6664], ["Bi", "8j", 0.1575, 0.1657, 0.1567]], "relaxed_in": "r²SCAN+rVV10", "starting_structure": "a calculated one from the Alexandria database"}, "values": {"plasma_frequency_eV": 2.25, "rms_fermi_velocity_1e5_m_per_s": 2.38, "resistivity_times_mean_free_path_1e-16_ohm_m2": 27.1, "lowest_plasma_frequency_eV": 2.2, "highest_plasma_frequency_eV": 2.34, "resistivity_times_mean_free_path_along_best_axis_1e-16_ohm_m2": 25.1, "resistivity_times_mean_free_path_along_worst_axis_1e-16_ohm_m2": 28.8}, "ground_state": {"method": "r²SCAN+rVV10", "program": "dft", "energy_above_hull_meV_per_atom": 68, "magnetic_order": "none"}, "notes_on_the_results": {"notes": ["The plasma frequency is 2.34 eV at 10° from a, 2.21 at 10° from the normal to the ab plane and 2.20 along b, with a root mean square of 2.25. On their own k-mesh, these sums have 0.97 states per eV and atom at the Fermi level.", "The resistivity times λ is 25.1 × 10⁻¹⁶ Ω m² at 6° from a, 27.6 at 6° from the normal to the ab plane and 28.8 along b, with a harmonic mean of 27.1.", "The remaining notes are on the crystal's structure and ground state.", "Spin–orbit coupling takes the ground state's density of states at the Fermi level from 0.89 to 0.58 per eV per atom. So large a change may come from a sharp peak, and is then unreliable."]}, "run_times": {"this_property": ["r²SCAN+rVV10 single point with band energies, 11 runs (16 atoms, 105 k-points): from 23 s (bands at 55 k-points) to 4.0 min (bands at 1,025 k-points) on 16 vCPUs, summing to 22 min.", "BoltzTraP2, band interpolation and Boltzmann transport, 5 runs (16 atoms, 8 bands): from 2 s (55 irreducible k-points) to 42 s (2,796 irreducible k-points) on 4 vCPUs (AMD EPYC), summing to 55 s.", "Together these used 5.8 vCPU-hours."]}}